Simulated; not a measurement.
{"step": "SiI2* → SiI* + I*", "face": "MnP-type RhSi(011)", "about": "Part of a network of reactions for the thermal atomic layer deposition of RhSi on itself. The slab was cut from the crystal at rev-vdW-DF2's lattice (a = 5.570, b = 3.107, c = 6.393 Å), and is 7.0 Å thick, with its lowest 50% of atoms held and Si outermost. In rev-vdW-DF2 it had the lowest surface energy of 38 endings of 9 low-index faces that aren't polar, each in its smallest cell, at chemical potentials midway between those of the film's equilibria with its two neighbouring solids. In rev-vdW-DF2's tests of this slab with Cl, CO and an adatom, a finer k-mesh than the energies' moved an energy of adsorption by up to 0.02 eV (1.2%), and more held layers by 0.05 eV (3.8%), where the percentages are of those energies' mean size. The film is taken to be this form of the crystal, though it may grow in another, or be amorphous.", "method": "Plane-wave PAW DFT in our DFT code. rev-vdW-DF2 made the structures and vibrations, from starts that learned potentials proposed, and r²SCAN+rVV10, optB88-vdW and RPBE are single points on those structures. optB88-vdW is close kin to rev-vdW-DF2, so their agreement shows little, and RPBE has no dispersion, so it binds large fragments too weakly. A star marks what is adsorbed. Each fragment is alone in its cell on a clean face, where a film that grows is crowded and rough. Energies are electronic, with no zero-point energy unless they say so. The slab is Rh48Si48, with its lowest 48 atoms held, in a cell of 1.58 nm² by 22.5 Å, with a dipole correction. Its k-mesh is 2×2 shifted for structures and 2×2 shifted for energies, which are extrapolated from a Gaussian smearing of 0.2 eV. Each energy had a search for lower electronic states. rev-vdW-DF2's also tested for a magnet, and the other methods have spin only where it found one. Wavenumbers are with the slab held still, so by the reduced mass the stretch of a bond to one of its atoms is too low, by up to about half where that atom is much the lighter. Reactants and products are each at their lowest found, and apart, from runs that aren't among those timed here. Free molecules and solids were relaxed in rev-vdW-DF2 too, in cells and meshes of their own, and each method has one cutoff for them and the slab. Atoms count as bonded within 1.22 times the sum of their covalent radii plus 0.1 Å, and hollows of different stacking aren't told apart.", "search": "The learned potential PET-MAD began 18 scans and 40 guesses with the bonds half made, and refined the lowest, which it also tried at 24 other places. Another learned potential climbed from 32 copies of the lowest tops. DFT tried 2 of the lowest paths, and a lower one may exist. Moves between sites and conformers are taken to be faster than the step. One calculator jumped between all these structures, which is the likely cause of any warning on its trajectory's energy.", "known_errors": ["Against 15 barriers of small molecules on Ru, Rh, Ir and NiAl, derived from measurements (three are those of functionals that match molecular beams, one of them RPBE), the mean absolute error was 0.41 eV (46% of the mean size) in rev-vdW-DF2, 0.50 (55%) in r²SCAN+rVV10, 0.35 (39%) in optB88-vdW and 0.16 (18%) in RPBE. On average rev-vdW-DF2 put the 7 from the gas 0.56 eV (77%) too low, the 5 splittings on the surface 0.29 eV (31%) too low and the 3 recombinations 0.28 eV (22%) too high. In rev-vdW-DF2, 29 differences between them of over 0.2 eV (0.87 on average) were 58% off, and 86% had the right sign. So rev-vdW-DF2 missed our pass mark (0.2 eV and 25%, with differences under 50% off and 85% right in sign). RPBE met it. Trends between faces are barely tested. No measured case had a halogen, a precursor or a large ligand, or was on Mo or a silicide.", "A random 162 steps were searched again on PET-MAD alone, about three times as hard and from another seed. In rev-vdW-DF2 its top was over 0.1 eV lower (about 14% of a typical barrier) in 24, and that much higher in 11. Only 10 of the lower ones were converged saddles that lead to the products, and those were at most 0.5 eV lower.", "As a test of the program alone, VASP made r²SCAN+rVV10 single points on the same structures for 1099 steps of smaller fragments without spin. Its barriers differed from our DFT code's by a mean 0.004 eV (0.6% of their mean size), and by at most 0.03."], "outcome": "The top is a saddle that was converged on DFT's forces, with a negative curvature along its mode. DFT relaxations from its two sides gave the structures before and after it. Those could stop at 0.05 eV/Å, so either may be a shelf and no true minimum.", "top_above_the_reactants_eV": {"rev-vdW-DF2": 0.35, "r²SCAN+rVV10": 0.33, "optB88-vdW": 0.33, "RPBE": 0.17, "range": "0.18 eV, 61% of their mean size (0.02 eV without RPBE)"}, "top_above_the_free_molecule_eV": {"rev-vdW-DF2": -2.7, "r²SCAN+rVV10": -3.06, "optB88-vdW": -2.65, "RPBE": -1.77, "range": "1.29 eV, 51% of their mean size (0.41 eV without RPBE)", "signs": "agree"}, "reaction_energy_eV": {"rev-vdW-DF2": 0.03, "r²SCAN+rVV10": 0.05, "optB88-vdW": 0.04, "RPBE": -0.13, "range": "0.18 eV, of values near zero (0.02 eV without RPBE)", "signs": "differ, but only by RPBE's"}, "rates": {"about": "By transition-state theory, at kT/h over the highest in free energy of the top and the two sides, with no tunnelling, diffusion or count of equivalent paths. Where two fragments meet, a constant is per site, and is to be multiplied by both coverages. The adsorbate's atoms vibrate harmonically on a rigid slab, with imaginary modes and those under 50 cm⁻¹ raised to that, which understates the entropy of what is loosely bound.", "°C": [200, 300, 400], "forward": {"rev-vdW-DF2_zero_point_change_to_the_top_eV": -0.01, "rev-vdW-DF2_prefactor_over_the_top_at_300_°C_per_s": "2.8e+12", "log10_rate_constant_per_s": {"rev-vdW-DF2": [8.8, 9.4, 9.9], "r²SCAN+rVV10": [9.0, 9.6, 10.1], "optB88-vdW": [9.0, 9.6, 10.0], "RPBE": [10.7, 11.0, 11.2], "range": [1.9, 1.6, 1.3], "range_without_RPBE": [0.2, 0.2, 0.2]}}, "backward": {"rev-vdW-DF2_zero_point_change_to_the_top_eV": 0.0, "rev-vdW-DF2_prefactor_over_the_top_at_300_°C_per_s": "3.2e+12", "log10_rate_constant_per_s": {"rev-vdW-DF2": [9.1, 9.7, 10.2], "r²SCAN+rVV10": [9.6, 10.1, 10.5], "optB88-vdW": [9.4, 10.0, 10.4], "RPBE": [9.3, 9.9, 10.3], "range": [0.5, 0.4, 0.3], "range_without_RPBE": [0.5, 0.4, 0.3]}}, "from_the_gas": {"about": "Of an ideal gas that is trapped at every collision, and then either leaves or takes this step, on 15 sites a nm².", "collisions_per_site_and_s_at_10_Pa": [4800.0, 4400.0, 4000.0], "log10_chance_per_collision": {"rev-vdW-DF2": [0.0, 0.0, 0.0], "r²SCAN+rVV10": [0.0, 0.0, 0.0], "optB88-vdW": [0.0, 0.0, 0.0], "RPBE": [0.0, 0.0, 0.0], "range": [0.0, 0.0, 0.0], "range_without_RPBE": [0.0, 0.0, 0.0]}}}, "in_rev-vdW-DF2": {"apart": {"SiI2*": "I to 1 Rh; Si to 2 Rh; I to 1 Si", "I*": "I to 2 Rh and 1 Si", "SiI*": "Si to 3 Rh and 2 Si"}, "along_the_path": {"before": {"eV_against_the_top_on_the_structures_mesh": -0.34, "parting_Si2–I3_Å": 2.7, "bonded": "Si to 2 Rh; I to 1 Si"}, "top": {"eV_against_the_top_on_the_structures_mesh": 0.0, "parting_Si2–I3_Å": 3.65, "bonded": "Si to 2 Rh and 1 Si; I to 1 Si"}, "after": {"eV_against_the_top_on_the_structures_mesh": -0.35, "parting_Si2–I3_Å": 4.5, "bonded": "Si to 3 Rh and 2 Si; I to 1 Si"}}, "at_the_top": {"bonds_to_the_slab_Å": {"Si2–Rh(s)": [2.27, 2.33], "Si2–Si(s)": [2.77], "I3–Si(s)": [2.53]}, "own_bonds_Å": {"I1–Si2": 2.47}, "bader_charge_e": 0.14, "bader_charges_e": {"I1": -0.38, "Si2": 0.98, "I3": -0.46}, "work_function_eV": {"clean": 4.84, "with_it": 4.85}, "d_band_centre_of_the_bonded_atoms_when_clean_eV": -2.06, "largest_move_of_a_slab_atom_Å": 0.24, "wavenumbers_cm-1": "126i 19 23 26 40 104 128 246 449", "structure_Å": "I1 0.00 0.00 3.15; Si2 -0.69 -1.10 1.05; I3 -0.58 -4.35 2.70; Si(s) -0.45 0.02 -1.48; Rh(s) 0.16 -2.23 -0.72; Rh(s) -2.46 -1.23 -0.46; Si(s) -0.09 -4.54 0.23"}}, "notes": ["No barrier was sought between the gas and its adsorbed state."], "run_times": ["a search for a fragment's poses with the learned potential PET-MAD (99 atoms): 597 s on 16 vCPUs (Intel Xeon).", "a search for a step's saddles with the learned potential PET-MAD (99 atoms): 437 s on 16 vCPUs (Intel Xeon).", "rev-vdW-DF2 search for a saddle and its ends in our DFT code, with the learned potential PET-MAD choosing the steps, 2 runs (99 atoms): 744 to 895 s each on 16 vCPUs (AMD EPYC).", "rev-vdW-DF2 relaxation of a slab in our DFT code (96 atoms): 34 s on 16 vCPUs (AMD EPYC).", "rev-vdW-DF2 single point on a slab in our DFT code, with a search for lower electronic states, 3 runs (96 to 99 atoms): 20 to 311 s each on 16 vCPUs (AMD EPYC, Intel Xeon).", "r²SCAN+rVV10 single point on a slab in our DFT code, with a search for lower electronic states, 2 runs (96 to 99 atoms): 98 to 143 s each on 16 vCPUs (AMD EPYC).", "optB88-vdW single point on a slab in our DFT code, with a search for lower electronic states, 2 runs (96 to 99 atoms): 34 to 43 s each on 16 vCPUs (AMD EPYC, Intel Xeon).", "RPBE single point on a slab in our DFT code, with a search for lower electronic states, 2 runs (96 to 99 atoms): 19 to 65 s each on 16 vCPUs (AMD EPYC, Intel Xeon).", "searches for saddles and their ends with a learned potential, and not DFT (99 atoms): 6 s on one shared H100.", "rev-vdW-DF2 force constants of an adsorbate by finite differences in our DFT code (99 atoms): 800 s on 16 vCPUs (Intel Xeon)."]}